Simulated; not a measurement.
{"formula": "Cu2MgSiTeSe3", "space_group": "Cm", "property": "surface energy and band edges", "of": {"face": "(1 1 -1)", "terminations": ["half a plane of Se, with Cu at 0.48 Å and Te at 1.30 Å beneath it as cut", "half a plane of Se, with Mg at 0.88 Å beneath it as cut"]}, "method": {"name": "r²SCAN on a slab", "program": "dft"}, "notes": ["The cut leaves half of one plane on each side, and a face that ends in a whole plane can have very different values.", "The cut breaks 5.5 Cu–Se (2.42 to 2.43 Å), 2.7 Mg–Te (2.79 Å), 1.4 Mg–Se (2.61 Å) and 1.4 Si–Se (2.32 Å) bonds per nm², for the two new faces together.", "The slab's two sides differ, so its energy and stress are their means, and any pair of numbers is in the order of the terminations.", "The slab is bare and stoichiometric. A learned potential (PET-OMat) chose its cut.", "The values leave out spin–orbit coupling.", "The remaining notes are on the crystal's structure and ground state.", "r²SCAN puts Cu's and Ag's filled d levels too high, so such a compound's gap is typically 0.6 to 1.1 eV too narrow, and can close."], "caution": "Some of these results are doubtful; see the notes after them.", "values": {"mean_surface_energy_J_per_m2": null, "ionisation_energy_eV": null, "electron_affinity_eV": null}, "structure": {"cell": {"a": 8.221, "b": 8.182, "c": 6.846, "beta": 125.95}, "sites": [["Cu", "4b", 0, 0.2374, 0], ["Mg", "2a", 0.4959, 0, 0.4671], ["Si", "2a", 0.9797, 0, 0.4823], ["Te", "2a", 0.3571, 0, 0.7535], ["Se", "2a", 0.885, 0, 0.7397], ["Se", "4b", 0.3611, 0.2746, 0.2292]], "relaxed_in": "r²SCAN", "starting_structure": "a calculated one from the Open Quantum Materials Database", "slab": {"atoms": 64, "thickness_A": 20.5, "surface_cell": {"a": 5.8, "b": 12.57, "gamma": 89.3}}}, "ground_state": {"method": "r²SCAN", "program": "dft", "energy_above_hull_meV_per_atom": 49, "magnetic_order": "none"}, "notes_on_the_results": {"notes": ["As cut, the slab has an electric field inside, from a polar cut or from charge that passes between its sides, and it wasn't relaxed. Another termination of this face needn't have one. Such a field tilts a slab's levels, and makes its energy depend on its thickness. So its figures are unreliable, and none is given as a value."], "on_the_method": {"known_error": "None applies, since it gives no value."}}, "run_times": {"this_property": ["The learned potential PET-OMat, first guess at the structure, which DFT may not use (8 atoms): 12 s on 4 vCPUs (AMD EPYC).", "The learned potential PET-OMat, screening and relaxations of candidate slabs, 3 runs (at most 128 atoms): from 57 s (1 face) to 3.0 min (13 faces) on 16 vCPUs (AMD EPYC), summing to 5.0 min.", "r²SCAN single point, 19 runs: from 13 s (32 atoms, 16 k-points, cell with vacuum) to 6.0 min (64 atoms, 48 k-points, cell with vacuum) on 16 vCPUs, summing to 33 min.", "r²SCAN single point, 6 runs: from 14 s (8 atoms, 80 k-points) to 63 s (24 atoms, 16 k-points, cell with vacuum) on 4 vCPUs (Intel Xeon), summing to 3.9 min.", "r²SCAN relaxation in a fixed cell (24 atoms, 9 k-points, cell with vacuum, 4 steps): 34 s on 4 vCPUs (AMD EPYC 9R45).", "r²SCAN relaxation in a fixed cell, 5 runs (cell with vacuum): from 35 s (32 atoms, 9 k-points, 4 steps) to 87 s (48 atoms, 6 k-points, 6 steps) on 16 vCPUs, summing to 4.8 min.", "r²SCAN single point with band energies, 3 runs (cell with vacuum): from 40 s (32 atoms, 16 k-points, bands at 38 k-points) to 3.3 min (64 atoms, 6 k-points, bands at 17 k-points) on 16 vCPUs, summing to 5.1 min.", "r²SCAN single point with band energies, 2 runs (8 atoms, bands at 1 k-point): 10 s (45 k-points) and 14 s (75 k-points) on 4 vCPUs (Intel Xeon).", "HSE06 single point with band energies (8 atoms, 75 k-points, bands at 4 k-points): 34 s on 16 vCPUs (AMD EPYC).", "HSE06 single point, 3 runs (cell with vacuum): from 86 s (24 atoms, 9 k-points) to 2.7 min (48 atoms, 4 k-points) on 16 vCPUs (Intel Xeon), summing to 6.5 min.", "Together these used 15 vCPU-hours.", "These runs were for 5 cuts of its faces together."]}}